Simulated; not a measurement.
{"layers_of": "CH3", "formula": "CH3", "series": "Only the coverage changes.", "face": "ScSi(010)", "about": "Part of a network of reactions for the thermal atomic layer deposition of ScSi on itself. The slab was cut from the crystal at rev-vdW-DF2's lattice (a = 3.975, b = 9.870, c = 3.658 Å), and is 7.6 Å thick, with its lowest 50% of atoms held and Sc and Si outermost. In rev-vdW-DF2 it had the lowest surface energy of 26 endings of 9 low-index faces that aren't polar, each in its smallest cell, at chemical potentials midway between those of the film's equilibria with its two neighbouring solids. In rev-vdW-DF2's tests of this slab with Cl, CO and an adatom, a finer k-mesh than the energies' moved an energy of adsorption by up to 0.01 eV (0.6%), a wider cell (where the site was the same) by 0.007 eV (0.3%), and more held layers by 0.02 eV (1.1%), where the percentages are of those energies' mean size. Its low work function can bring the program's warning of density in the vacuum, but 7.5 Å more vacuum moved the energies of HN(CH₃)₂, CH₃ and Br by at most 0.001 eV (0.1% of their binding).", "method": "Plane-wave PAW DFT in our DFT code. rev-vdW-DF2 made the structures and vibrations, from starts that learned potentials proposed, and r²SCAN+rVV10, optB88-vdW and RPBE are single points on those structures. optB88-vdW is close kin to rev-vdW-DF2, so their agreement shows little. RPBE has no dispersion, so it binds large fragments too weakly, to the slab and to each other. A star marks what is adsorbed. Energies are electronic, with no zero-point energy unless they say so. PET-MAD ran with D3 dispersion. The slab is Sc32Si32, with its lowest 32 atoms held, in a cell of 1.16 nm² by 25 Å, with a dipole correction. Its k-mesh is 2×2 shifted for structures and 3×3 for energies, which are extrapolated from a Gaussian smearing of 0.2 eV. Each energy had a search for lower electronic states. rev-vdW-DF2's also tested for a magnet, and the other methods have spin only where it found one. Each layer is the lowest that was found with every copy whole and touching the slab, and with no atom of the slab over about 1.8 Å from its site. It has to repeat with the cell, so an order that doesn't fit is missed. Copies may not come within bonding distance, of about 1.25 single bonds, except by metal, Si or B atoms, or as bare P. Nothing here tests a layer against breaking up, or against a compound of the film.", "known_errors": ["Against 9 binding energies of H, O and small molecules on Ru, Rh and Ir, derived from measurements, the mean absolute error was 0.33 eV (29% of the mean size) in rev-vdW-DF2, 0.49 (43%) in r²SCAN+rVV10, 0.33 (29%) in optB88-vdW and 0.29 (25%) in RPBE. In rev-vdW-DF2, all of them were too strong. RPBE's error is mostly that of NH₃ and two alkanes, which it binds too weakly or not at all. In rev-vdW-DF2, 7 differences between them of over 0.2 eV (0.61 on average) were 25% off, and 100% had the right sign. So rev-vdW-DF2 missed our pass mark (0.2 eV and 25%, with differences under 50% off and 85% right in sign). Trends between faces are barely tested. No measured case had a halogen, a precursor or a large ligand, or was on Mo or a compound.", "Against the 7 densest layers seen in vacuum on Ru and Rh, the mean absolute error was 0.10 of a layer (17% of the mean size) in rev-vdW-DF2, 0.14 (23%) in r²SCAN+rVV10, 0.10 (17%) in optB88-vdW and 0.08 (14%) in RPBE. Ours end where one more molecule binds by under 30 kT, partly at assumed temperatures, and Cl's and Br's were 56% and 31% too dense in rev-vdW-DF2, though slow sticking may limit the measured ones. Against 2 measured falls of binding with coverage on Ru, the mean absolute error was 0.18 eV (41% of the mean size) in rev-vdW-DF2, 0.15 (34%) in r²SCAN+rVV10, 0.18 (40%) in optB88-vdW and 0.07 (16%) in RPBE. So rev-vdW-DF2 met our pass mark (20% in the layers, and 0.2 eV and 50% in the falls). No measured case was of a large ligand, or on Mo or a compound.", "For 42 random fragments and faces, a search twice as long from another seed differed by 0.010 eV a copy on average over 216 counts (4% of their mean change with coverage), and 0.24 at worst, where no atom of the slab had moved by over 0.8 Å. Where one had, it was 0.037 eV a copy on average over 69 counts (11% of their mean change with coverage), and 0.23 at worst.", "In 54 random cases with no spin in the narrower cells, VASP's r²SCAN+rVV10 gave the changes in a copy's mean energy with coverage within 0.011 eV of this program's on average (2.4% of their mean size), and 0.05 eV at worst."], "search": "At each count the learned potential PET-MAD began 80 to 112 relaxations, of ordered and random arrangements and of changes to the lowest. Another learned potential also ranked the lowest, with short anneals. DFT relaxed up to 5 of each count, and a lower one may exist.", "reaction": "CH3(g) → CH3*", "how_to_read": "A further copy's energy is the mean for those added since the row before. Structures have z from the clean slab's highest atom, and leave out H. Distances between copies leave out H. Only the last listed copy vibrates, with everything else still, and it needn't be a typical one.", "clean_face_in_rev-vdW-DF2": {"sides_Å": [[10.8, 0.0], [-0.9, 10.77]], "repeats_of_its_smallest_cell": 8, "work_function_eV": 2.93, "highest_atoms_Å": "Si 6.81 7.40 -2.08; Si 1.41 7.40 -2.08; Si 4.34 4.71 -2.08; Si 7.26 2.02 -2.08; Si 9.74 4.71 -2.08; Si 1.86 2.02 -2.08; Si 3.89 10.10 -2.08; Si 9.29 10.10 -2.08; Si 5.58 6.06 -0.42; Si 0.17 6.06 -0.42; Si 3.10 3.37 -0.42; Si 6.02 0.67 -0.42; Si 8.50 3.37 -0.42; Si 0.62 0.67 -0.42; Si 2.65 8.75 -0.42; Si 8.05 8.75 -0.42; Sc 8.28 6.06 0.00; Sc 2.87 6.06 0.00; Sc 5.80 3.37 0.00; Sc 8.72 0.67 0.00; Sc 0.40 3.37 0.00; Sc 3.32 0.67 0.00; Sc 5.35 8.75 0.00; Sc -0.05 8.75 0.00"}, "layers": [{"copies": 1, "per_nm²": 0.9, "each_further_copy_eV": {"rev-vdW-DF2": -2.32, "r²SCAN+rVV10": -2.22, "optB88-vdW": -2.34, "RPBE": -1.9, "range": "0.44 eV, 20% of their mean size (0.12 eV without RPBE)", "signs": "agree"}, "in_rev-vdW-DF2": {"copies_by_their_bonds": {"C to 2 Sc": 1}, "bonds_to_the_slab_Å": {"C–Sc": "2.44 to 2.45"}, "mean_bader_charge_e": -0.67, "work_function_eV": 3.07, "largest_move_of_a_slab_atom_Å": 0.27, "the_last_copy's_wavenumbers_cm-1": "95 145 214 315 417 547 1145 1367 1386 2809 2856 2943", "structure_Å": "C 1.70 4.64 1.99"}}, {"copies": 4, "per_nm²": 3.4, "each_further_copy_eV": {"rev-vdW-DF2": -2.36, "r²SCAN+rVV10": -2.26, "optB88-vdW": -2.38, "RPBE": -1.88, "range": "0.50 eV, 23% of their mean size (0.12 eV without RPBE)", "signs": "agree"}, "mean_of_all_copies_eV": {"rev-vdW-DF2": -2.35, "r²SCAN+rVV10": -2.25, "optB88-vdW": -2.37, "RPBE": -1.88}, "in_rev-vdW-DF2": {"copies_by_their_bonds": {"C to 2 Sc": 4}, "bonds_to_the_slab_Å": {"C–Sc": "2.44"}, "to_the_nearest_other_copy_Å": "3.97 to 3.98", "mean_bader_charge_e": -0.64, "work_function_eV": 3.4, "largest_move_of_a_slab_atom_Å": 0.26, "the_last_copy's_wavenumbers_cm-1": "103 162 229 314 422 538 1151 1371 1388 2804 2848 2953", "structure_Å": "C 6.52 10.15 1.97; C 4.50 2.08 1.97; C 1.57 4.77 1.97; C 9.45 7.46 1.97"}}, {"copies": 6, "per_nm²": 5.2, "each_further_copy_eV": {"rev-vdW-DF2": -1.81, "r²SCAN+rVV10": -1.66, "optB88-vdW": -1.85, "RPBE": -1.3, "range": "0.55 eV, 33% of their mean size (0.19 eV without RPBE)", "signs": "agree"}, "mean_of_all_copies_eV": {"rev-vdW-DF2": -2.17, "r²SCAN+rVV10": -2.05, "optB88-vdW": -2.2, "RPBE": -1.69}, "in_rev-vdW-DF2": {"copies_by_their_bonds": {"C to 2 Sc": 5, "C to 1 Sc": 1}, "bonds_to_the_slab_Å": {"C–Sc": "2.26 to 2.82"}, "to_the_nearest_other_copy_Å": "3.65 to 3.92", "mean_bader_charge_e": -0.62, "work_function_eV": 3.87, "largest_move_of_a_slab_atom_Å": 0.32, "the_last_copy_is_bonded": "C to 2 Sc", "the_last_copy's_wavenumbers_cm-1": "86 155 239 300 421 531 1156 1365 1394 2788 2871 2946", "structure_Å": "C 6.82 4.50 2.04; C 9.34 7.15 2.11; C 1.07 10.09 2.02; C -0.66 2.26 2.04; C 7.74 -0.49 2.11; C 4.07 7.50 2.01"}}, {"copies": 8, "per_nm²": 6.9, "each_further_copy_eV": {"rev-vdW-DF2": -1.78, "r²SCAN+rVV10": -1.66, "optB88-vdW": -1.83, "RPBE": -1.21, "range": "0.62 eV, 38% of their mean size (0.17 eV without RPBE)", "signs": "agree"}, "mean_of_all_copies_eV": {"rev-vdW-DF2": -2.07, "r²SCAN+rVV10": -1.95, "optB88-vdW": -2.1, "RPBE": -1.57}, "in_rev-vdW-DF2": {"copies_by_their_bonds": {"C to 2 Sc": 8}, "bonds_to_the_slab_Å": {"C–Sc": "2.31 to 2.82"}, "to_the_nearest_other_copy_Å": "3.66", "mean_bader_charge_e": -0.61, "work_function_eV": 4.33, "largest_move_of_a_slab_atom_Å": 0.32, "the_last_copy's_wavenumbers_cm-1": "120 161 248 303 403 463 1139 1369 1385 2838 2913 2933", "structure_Å": "C 3.94 7.09 2.09; C 9.79 1.70 2.09; C 9.69 7.72 2.09; C 4.73 2.34 2.09; C 7.34 4.91 2.09; C 1.49 10.29 2.09; C 6.29 9.90 2.09; C 12.14 4.51 2.09"}}, {"copies": 10, "per_nm²": 8.6, "each_further_copy_eV": {"rev-vdW-DF2": -1.08, "r²SCAN+rVV10": -0.98, "optB88-vdW": -1.1, "RPBE": -0.19, "range": "0.91 eV, 109% of their mean size (0.12 eV without RPBE)", "signs": "agree"}, "mean_of_all_copies_eV": {"rev-vdW-DF2": -1.87, "r²SCAN+rVV10": -1.76, "optB88-vdW": -1.9, "RPBE": -1.29}, "in_rev-vdW-DF2": {"copies_by_their_bonds": {"C to 2 Sc": 5, "C to 2 Sc; H to 1 Sc": 3, "C to 1 Sc": 2}, "bonds_to_the_slab_Å": {"C–Sc": "2.25 to 2.71", "H–Sc": "2.24 to 2.29"}, "to_the_nearest_other_copy_Å": "2.97 to 3.20", "mean_bader_charge_e": -0.59, "work_function_eV": 4.58, "largest_move_of_a_slab_atom_Å": 0.61, "the_last_copy_is_bonded": "C to 2 Sc; H to 1 Sc", "the_last_copy's_wavenumbers_cm-1": "216 249 354 454 484 542 1173 1372 1395 2820 2954 3024", "structure_Å": "C 3.81 7.44 2.04; C 10.36 1.90 2.10; C 7.73 0.23 2.37; C 2.08 4.75 2.11; C 6.82 7.47 1.95; C 9.67 4.98 1.96; C 6.65 4.43 2.10; C 4.37 2.10 2.03; C 10.21 8.53 2.61; C 1.79 10.21 2.05"}}, {"copies": 12, "per_nm²": 10.3, "mean_of_all_copies_eV": {"rev-vdW-DF2": -1.66, "r²SCAN+rVV10": -1.56, "optB88-vdW": -1.69, "RPBE": -1.06}, "in_rev-vdW-DF2": {"copies_by_their_bonds": {"C to 2 Sc": 5, "C to 1 Sc": 2, "C to 2 Sc; H to 1 Sc": 2, "C to 2 Sc; H to 1 Sc (×2)": 1, "C to 1 Sc and 1 Si; H to 1 Sc (×2)": 1, "C to 1 Sc and 1 Si": 1}, "bonds_to_the_slab_Å": {"C–Sc": "2.27 to 2.65", "C–Si": "1.93 to 1.94", "H–Sc": "2.19 to 2.28"}, "to_the_nearest_other_copy_Å": "2.94 to 3.11", "mean_bader_charge_e": -0.62, "work_function_eV": 4.25, "largest_move_of_a_slab_atom_Å": 1.73, "the_last_copy_is_bonded": "C to 1 Sc and 1 Si", "the_last_copy's_wavenumbers_cm-1": "143 227 299 501 674 719 1174 1370 1472 2743 2928 2955", "structure_Å": "C 8.58 5.45 3.37; C 9.30 9.93 2.30; C 1.42 10.09 2.06; C 3.72 7.48 2.03; C 2.08 4.77 2.01; C 6.62 7.73 2.43; C 0.20 2.42 2.40; C 5.82 4.41 2.39; C 8.23 1.71 3.24; C 5.89 10.76 1.08; C 4.47 1.70 2.03; C -0.35 6.66 1.20"}}, {"copies": 13, "per_nm²": 11.2, "mean_of_all_copies_eV": {"rev-vdW-DF2": -1.53, "r²SCAN+rVV10": -1.42, "optB88-vdW": -1.54, "RPBE": -0.88}, "in_rev-vdW-DF2": {"copies_by_their_bonds": {"C to 1 Sc": 4, "C to 2 Sc and 1 Si; H to 1 Sc (×2)": 3, "C to 2 Sc; H to 1 Sc (×2)": 3, "C to 2 Sc": 2, "C to 2 Sc; H to 1 Sc": 1}, "bonds_to_the_slab_Å": {"C–Sc": "2.28 to 2.78", "C–Si": "1.90 to 1.97", "H–Sc": "1.97 to 2.29"}, "to_the_nearest_other_copy_Å": "2.91 to 3.26", "mean_bader_charge_e": -0.61, "work_function_eV": 4.55, "largest_move_of_a_slab_atom_Å": 1.48, "the_last_copy_is_bonded": "C to 2 Sc and 1 Si; H to 1 Sc (×2)", "the_last_copy's_wavenumbers_cm-1": "230 348 474 491 722 937 1310 1396 1561 2337 2894 3047", "structure_Å": "C 0.72 6.18 1.29; C 2.72 11.47 2.49; C 6.59 2.03 2.24; C 0.67 0.64 1.11; C 1.15 3.24 2.56; C 8.95 7.48 2.04; C 4.04 4.60 1.86; C 6.87 5.24 2.15; C 8.25 11.54 3.15; C 3.81 7.62 1.99; C 6.18 9.39 2.34; C 0.64 8.86 2.72; C 9.25 3.78 1.31"}}, {"copies": 14, "per_nm²": 12.0, "mean_of_all_copies_eV": {"rev-vdW-DF2": -1.42, "r²SCAN+rVV10": -1.3, "optB88-vdW": -1.43, "RPBE": -0.77}, "in_rev-vdW-DF2": {"copies_by_their_bonds": {"C to 1 Sc": 4, "C to 2 Sc": 2, "C to 2 Sc and 1 Si; H to 1 Sc (×2)": 2, "C to 2 Sc; H to 1 Sc": 2, "C to 2 Sc; H to 1 Sc (×2)": 2, "C to 2 Sc and 1 Si; H to 1 Sc (×3)": 1, "C to 1 Sc and 1 Si": 1}, "bonds_to_the_slab_Å": {"C–Sc": "2.22 to 2.80", "C–Si": "1.92 to 2.09", "H–Sc": "1.98 to 2.27"}, "to_the_nearest_other_copy_Å": "2.86 to 3.15", "mean_bader_charge_e": -0.62, "work_function_eV": 4.48, "largest_move_of_a_slab_atom_Å": 1.78, "the_last_copy_is_bonded": "C to 2 Sc", "the_last_copy's_wavenumbers_cm-1": "240 280 314 405 451 557 1178 1394 1420 2854 2972 3001", "structure_Å": "C 2.14 9.96 0.69; C 6.94 7.93 1.86; C 5.06 10.86 1.69; C 6.80 5.09 2.12; C 2.45 5.02 2.36; C 8.30 10.88 2.46; C 3.26 0.51 3.54; C -0.02 8.69 2.48; C 5.02 2.93 2.68; C 9.78 5.65 2.24; C 8.33 2.72 1.27; C 0.88 1.42 1.13; C 0.15 3.32 3.50; C 3.82 7.64 1.99"}}, {"copies": 16, "per_nm²": 13.8, "mean_of_all_copies_eV": {"rev-vdW-DF2": -1.21, "r²SCAN+rVV10": -1.07, "optB88-vdW": -1.18, "RPBE": -0.52}, "in_rev-vdW-DF2": {"copies_by_their_bonds": {"C to 1 Sc": 8, "C to 2 Sc and 1 Si; H to 1 Sc (×2)": 6, "C to 3 Sc and 1 Si; H to 1 Sc (×3)": 2}, "bonds_to_the_slab_Å": {"C–Sc": "2.43 to 2.79", "C–Si": "1.91 to 1.96", "H–Sc": "1.98 to 2.27"}, "to_the_nearest_other_copy_Å": "2.95 to 3.02", "mean_bader_charge_e": -0.64, "work_function_eV": 4.52, "largest_move_of_a_slab_atom_Å": 0.36, "the_last_copy_is_bonded": "C to 1 Sc", "the_last_copy's_wavenumbers_cm-1": "213 264 276 322 540 655 1167 1411 1425 2927 2978 3057", "structure_Å": "C 0.14 9.24 2.82; C 3.45 6.07 2.56; C 8.73 3.38 1.12; C 3.04 9.14 1.24; C 8.44 9.14 1.24; C 3.33 3.38 1.12; C 0.66 1.04 1.19; C 6.24 6.81 1.31; C 6.07 3.70 2.59; C 8.80 0.92 2.87; C 5.54 9.24 2.82; C 3.40 0.92 2.87; C 6.07 1.04 1.19; C 0.84 6.81 1.31; C 8.85 6.07 2.56; C 0.67 3.70 2.59"}}], "denser_layers": "With 17 copies DFT's relaxations left no such layer: two copies came within bonding distance (2 starts). So the last row is where the search ended, and a real layer may saturate before or after it.", "lower_structures": ["In rev-vdW-DF2, with 14 in the cell, a start in which one of the slab's atoms left its site ended 3.05 eV a cell lower, so that layer is at best metastable."], "whether_the_methods_agree_on_further_copies": {"margin_eV": 0.05, "on_each_member's_sign": {"agree": 5, "disagree": 0}, "on_each_pair's_order": {"agree": 8, "disagree": 0, "too_close_to_tell": 2}}, "doubts": ["Some of these results are doubtful; see the notes after them."], "notes_on_the_results": {"doubts": ["With 12, 13, 14 in the cell, atoms of the slab move by up to 1.8 Å, which the listed structures don't show. So those energies include a lifting of atoms or a rebuilding of the face, which wasn't searched for itself. They can lie several eV a cell above the lowest, so no further copy's energy is listed between such a row and the next."]}, "run_times": ["a search for a fragment's layers with the learned potential PET-MAD (144 atoms): 7,396 s on 16 vCPUs (Intel Xeon).", "anneals by molecular dynamics, and relaxations with a learned potential, and not DFT, 10 runs (68 to 132 atoms): 86 to 129 s each on one shared H100.", "relaxations with a learned potential, and not DFT, 10 runs (68 to 132 atoms): 1 to 4 s each on one shared H100.", "rev-vdW-DF2 relaxation of a slab in our DFT code, 41 runs (64 to 132 atoms): 39 to 2,203 s each on 16 vCPUs (AMD EPYC, Intel Xeon).", "rev-vdW-DF2 single point on a slab in our DFT code, with a search for lower electronic states, 11 runs (64 to 128 atoms): 26 to 660 s each on 16 vCPUs (AMD EPYC, Intel Xeon).", "r²SCAN+rVV10 single point on a slab in our DFT code, with a search for lower electronic states, 10 runs (64 to 128 atoms): 88 to 438 s each on 16 vCPUs (AMD EPYC, Intel Xeon).", "optB88-vdW single point on a slab in our DFT code, with a search for lower electronic states, 10 runs (64 to 128 atoms): 33 to 214 s each on 16 vCPUs (AMD EPYC, Intel Xeon).", "RPBE single point on a slab in our DFT code, with a search for lower electronic states, 10 runs (64 to 128 atoms): 32 to 112 s each on 16 vCPUs (AMD EPYC, Intel Xeon).", "rev-vdW-DF2 force constants of an adsorbate by finite differences in our DFT code, 9 runs (68 to 128 atoms): 324 to 1,469 s each on 16 vCPUs (AMD EPYC, Intel Xeon)."]}